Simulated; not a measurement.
{"material": "LuAu", "space_group": "Pm-3m (221)", "method": "Plane-wave PAW DFT in our DFT code, on a perfect, fully ordered crystal, which may really be disordered, or stable only at another pressure or temperature. The main method, r²SCAN, relaxed it at 0 K within its space group, and searched its primitive cell for a lower electronic or magnetic state. Its Fermi surface is in r²SCAN, PBEsol, LAK (the meta-GGA of Lebeda, Aschebrock and Kümmel), HSE06 and r²SCAN with spin–orbit coupling, all from that structure and any moments, with no further search. Spin–orbit coupling is left out unless it's named. The interpolated bands were cut into sheets at a row of energies, for a thermal mean at 295 K, and Chambers's formula was summed over the electrons' semiclassical orbits on them, without magnetic breakdown. Except in any section on phonons, the scattering isn't calculated. Every state is assumed to have either the same mean free path λ or the same relaxation time, whose size then cancels from the weak-field Hall coefficient.", "definitions": "The Hall tensor R is that of E = (R B) × J, and is negative for electrons. Its mean is a third of its trace. The Hall density is 1/|eR|, from that mean, and counts the carriers only for a single round pocket. ρλ is the resistivity times an equal path, and its mean is that of the mean conductivity. The Hall mobility is the size of the mean R over the mean resistivity, so in an anisotropic metal it mixes directions. It's left out where the anisotropy is extreme, or puts it above the mobility for every choice of axes. The ballistic conductance is per area of the named plane. x lies along a, y in the plane of a and b, and z at right angles to both.", "tests": "Our tests, as shares of a Hall tensor's largest component (or of 0.5e-10 m³/C, if that is more), for assumed scattering: in the main method, finer meshes and sheets moved about 4,000 metals' tensors at 0 K by a median 0.3%, about one in 100 by over 10%, and the worst by 56%. Our own sum over the triangles stands in for the orbits where the usual sheets failed, where ρλ differs over tenfold between directions, or where the tensors at 0 and 295 K lie very far apart. In PBEsol, VASP with BoltzTraP2 repeated 131 cells of up to 8 atoms within a median 2.5% for equal paths and 5% for equal times, though a tenth were over about 20% off, and the worst 73%. The finer settings moved the mean transverse magnetoresistance at 100 T nm by a median 0.3% of itself and up to 20%, where it's over 0.001%. HSE06's k-mesh is twice as coarse as the others', and neither it nor the phonons' meshes were tested.", "lab_check": "Our Hall coefficients missed their lab check, which was fixed beforehand for equal paths. In 15 nonmagnetic compounds at room temperature, two of them silicides and none an aluminide, the main method's differed from the measured ones by a median 59%, with one sign wrong, and 5 of 14 elements' signs were wrong too. For equal times the compounds' differed by 57%, with no sign wrong. With the phonons' own scattering they differed by 39%, with no sign wrong, in the 14 that gave a value. Most of the measurements are of films or were read off figures, and three doubtful ones were left out. Other studies of three of our worst misses, which we looked for only afterwards, differ from those used by up to tenfold and lie nearer to ours, so these figures may overstate our errors up to twofold.", "series": ["The Au–Lu system: Hall coefficients", "Crystals in Pm-3m with 1 Au and 1 X in the primitive cell: Hall coefficients", "Crystals in Pm-3m with 1 Lu and 1 X in the primitive cell: Hall coefficients"], "doubts": ["Some of these results are doubtful; see the notes after them."], "with_the_phonons'_scattering": {"method": "The linearised Boltzmann equation was solved at 295 K, at each functional's own 0 K lattice and without spin–orbit coupling, with harmonic phonons and their couplings from density-functional perturbation theory. It leaves out thermal expansion, anharmonicity, defects and all other scattering. The mean free path is ρλ over the resistivity, averaged over three axes.", "by_method": {"r²SCAN": {"Hall_coefficient_1e-10_m3_C": 0.876, "resistivity_uohm_cm": 17.7, "mean_free_path_nm": 6.22, "Hall_mobility_cm2_V_s": 5.0, "cell_lengths_A": [3.503, 3.503, 3.503]}, "PBEsol": {"Hall_coefficient_1e-10_m3_C": 0.868, "resistivity_uohm_cm": 17.8, "mean_free_path_nm": 6.36, "Hall_mobility_cm2_V_s": 4.9, "cell_lengths_A": [3.478, 3.478, 3.478]}, "RPBE": {"Hall_coefficient_1e-10_m3_C": 1.06, "resistivity_uohm_cm": 16.2, "mean_free_path_nm": 7.22, "Hall_mobility_cm2_V_s": 6.5, "cell_lengths_A": [3.571, 3.571, 3.571]}}, "the_resistivity's_lab_check": "This method missed its lab check. At room temperature the main method differed from the measured phonon-limited resistivities of 10 compounds by a factor of 1.6 on average (7 too low). Studies of one compound can differ by 70%. It differed from 16 less certain values, most of which include defects' resistance, by a factor of 1.9 on average (15 too low)."}, "Hall_coefficient_at_295_K_for_assumed_scattering_1e-10_m3_C": {"r²SCAN": {"equal_mean_free_paths": 0.714, "equal_relaxation_times": 0.797}, "PBEsol": {"equal_mean_free_paths": 0.682, "equal_relaxation_times": 1.0}, "LAK": {"equal_mean_free_paths": 0.725, "equal_relaxation_times": 0.746}, "HSE06": {"equal_mean_free_paths": 0.71, "equal_relaxation_times": 0.736}, "r²SCAN with spin–orbit coupling": {"equal_mean_free_paths": 0.642, "equal_relaxation_times": 0.727}}, "its_mean_for_equal_paths": {"sign": "All 5 methods with a value have it positive, though they share that assumption.", "range_across_methods_1e-10_m3_C": 0.083, "as_percent_of_their_mean_size": 12.0}, "from_that_mean": {"r²SCAN": {"sign": "as of holes", "Hall_density_1e22_per_cm3": 8.74, "Hall_density_per_atom": 1.88, "Hall_mobility_for_each_nm_of_path_cm2_V_s": 0.65}, "PBEsol": {"sign": "as of holes", "Hall_density_1e22_per_cm3": 9.15, "Hall_density_per_atom": 1.97, "Hall_mobility_for_each_nm_of_path_cm2_V_s": 0.595}, "LAK": {"sign": "as of holes", "Hall_density_1e22_per_cm3": 8.61, "Hall_density_per_atom": 1.85, "Hall_mobility_for_each_nm_of_path_cm2_V_s": 0.673}, "HSE06": {"sign": "as of holes", "Hall_density_1e22_per_cm3": 8.79, "Hall_density_per_atom": 1.89, "Hall_mobility_for_each_nm_of_path_cm2_V_s": 0.659}, "r²SCAN with spin–orbit coupling": {"sign": "as of holes", "Hall_density_1e22_per_cm3": 9.72, "Hall_density_per_atom": 2.09, "Hall_mobility_for_each_nm_of_path_cm2_V_s": 0.569}}, "by_band_in_r²SCAN_for_equal_paths": {"about": "The bands near the Fermi level, upwards in energy, but for those with next to no part. Two that a screw axis sticks together on a face of the zone count as one.", "bands": [{"percent_of_the_conductivity": 51.8, "part_of_the_mean_Hall_coefficient_1e-10_m3_C": 1.45}, {"percent_of_the_conductivity": 48.2, "part_of_the_mean_Hall_coefficient_1e-10_m3_C": -0.738}]}, "magnetoresistance": {"about": "The rise of the resistivity in a field, in % and to no finer than 0.001, for equal paths. It depends only on the field times the path. A mean is over fields and currents along x, y and z. These values have no lab check.", "transverse_mean": {"r²SCAN": {"100 T nm": 0.84, "1000 T nm": 22.0}, "PBEsol": {"100 T nm": 0.85, "1000 T nm": 22.0}, "LAK": {"100 T nm": 0.88, "1000 T nm": 22.0}, "HSE06": {"100 T nm": 0.88, "1000 T nm": 22.0}, "r²SCAN with spin–orbit coupling": {"100 T nm": 0.62, "1000 T nm": 20.0}}, "longitudinal_mean": {"r²SCAN": {"100 T nm": 0.26, "1000 T nm": 6.4}, "PBEsol": {"100 T nm": 0.31, "1000 T nm": 7.8}, "LAK": {"100 T nm": 0.26, "1000 T nm": 6.1}, "HSE06": {"100 T nm": 0.25, "1000 T nm": 5.9}, "r²SCAN with spin–orbit coupling": {"100 T nm": 0.13, "1000 T nm": 3.9}}}, "Fermi_surface": {"r²SCAN": {"rho_lambda_1e-16_ohm_m2": 11.0, "mean_speed_1e5_m_s": 8.7, "ballistic_conductance_1e15_S_m2": {"(001)": 0.609, "(110)": 0.69, "(111)": 0.733}}, "PBEsol": {"rho_lambda_1e-16_ohm_m2": 11.5, "mean_speed_1e5_m_s": 8.03, "ballistic_conductance_1e15_S_m2": {"(001)": 0.591, "(110)": 0.661, "(111)": 0.692}}, "LAK": {"rho_lambda_1e-16_ohm_m2": 10.8, "mean_speed_1e5_m_s": 9.0, "ballistic_conductance_1e15_S_m2": {"(001)": 0.616, "(110)": 0.703, "(111)": 0.752}}, "HSE06": {"rho_lambda_1e-16_ohm_m2": 10.8, "mean_speed_1e5_m_s": 9.91, "ballistic_conductance_1e15_S_m2": {"(001)": 0.616, "(110)": 0.703, "(111)": 0.753}}, "r²SCAN with spin–orbit coupling": {"rho_lambda_1e-16_ohm_m2": 11.3, "mean_speed_1e5_m_s": 8.34, "ballistic_conductance_1e15_S_m2": {"(001)": 0.591, "(110)": 0.668, "(111)": 0.715}}}, "at_0_K": {"Hall_coefficient_1e-10_m3_C": {"r²SCAN": {"equal_mean_free_paths": 0.716, "equal_relaxation_times": 0.8}}, "largest_change_of_a_component_with_finer_meshes_and_sheets_in_r²SCAN": {"equal_mean_free_paths": {"1e-10_m3_C": 0.0, "percent_of_the_largest_component": 0.0}, "equal_relaxation_times": {"1e-10_m3_C": 0.001, "percent_of_the_largest_component": 0.2}}}, "copper_calculated_likewise": {"Hall_coefficient_at_295_K_1e-10_m3_C": {"with_the_phonons'_scattering": {"r²SCAN": -0.399, "PBEsol": -0.389, "RPBE": -0.477}, "equal_mean_free_paths": {"r²SCAN": -0.357, "PBEsol": -0.358, "LAK": -0.35, "HSE06": -0.375}, "equal_relaxation_times": {"r²SCAN": -0.452, "PBEsol": -0.453, "LAK": -0.444, "HSE06": -0.472}}, "transverse_magnetoresistance_at_100_T_nm_percent": {"r²SCAN": 0.027, "PBEsol": 0.027, "LAK": 0.027, "HSE06": 0.028}}, "structure_in_r²SCAN": {"conventional_cell": {"lengths_A": [3.5032, 3.5032, 3.5032], "angles_deg": [90.0, 90.0, 90.0]}, "primitive_vectors_A": [[3.5032, 0.0, 0.0], [0.0, 3.5032, 0.0], [0.0, 0.0, 3.5032]], "fractional_sites": [["Lu", 0.0, 0.0, 0.0], ["Au", 0.5, 0.5, 0.5]]}, "notes_on_the_results": {"doubts": ["In HSE06 the program warned of a possible lower state, with a gap or unpaired spins, though true metals can get that warning too. None was searched for."]}, "run_times": ["r²SCAN relaxation of the crystal, with a search for lower electronic states, in our DFT code (2 atoms): 26 s on 32 vCPUs (AMD EPYC 9755).", "r²SCAN Fermi sheets at 295 K, with their orbits in a magnetic field, in our DFT code (2 atoms): 62 s on 16 vCPUs (Intel Xeon).", "r²SCAN Fermi sheets at 0 K, with their orbits in a magnetic field, in our DFT code, 2 runs (2 atoms): 9 to 15 s each on 16 vCPUs (AMD EPYC).", "PBEsol Fermi sheets at 295 K, with their orbits in a magnetic field, in our DFT code (2 atoms): 79 s on 16 vCPUs (Intel Xeon).", "LAK Fermi sheets at 295 K, with their orbits in a magnetic field, in our DFT code (2 atoms): 53 s on 16 vCPUs (AMD EPYC 9755).", "HSE06 Fermi sheets at 295 K, with their orbits in a magnetic field, in our DFT code (2 atoms): 83 s on 16 vCPUs (AMD EPYC 9755).", "r²SCAN with spin–orbit coupling Fermi sheets at 295 K, with their orbits in a magnetic field, in our DFT code (2 atoms): 30 s on 16 vCPUs (AMD EPYC 9R45).", "r²SCAN phonons and their Hall coefficient, in our DFT code (2 atoms): 177 s on 32 vCPUs (Intel Xeon).", "PBEsol relaxation of the crystal, with a search for lower electronic states, in our DFT code (2 atoms): 101 s on 32 vCPUs (Intel Xeon).", "PBEsol phonons and their Hall coefficient, in our DFT code (2 atoms): 152 s on 32 vCPUs (AMD EPYC).", "RPBE relaxation of the crystal, with a search for lower electronic states, in our DFT code (2 atoms): 24 s on 32 vCPUs (AMD EPYC 9755).", "RPBE phonons and their Hall coefficient, in our DFT code (2 atoms): 188 s on 32 vCPUs (AMD EPYC)."]}